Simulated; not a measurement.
{"defect": "As in place of In (an antisite)", "place": "0.1 Å into the amorphous HfO₂ from interface 2, the lower cation-terminated (001) face of InAs under HfO₂", "stack": "HfO₂ on In-terminated InAs(001)", "series": ["As on the In site of InAs in a stack of HfO₂ on In-terminated InAs(001), by its depth at interface 2, the lower cation-terminated (001) face of InAs under HfO₂"], "model": "The clean cell has 227 atoms and is 12.2 × 12.2 Å in the plane. It repeats 16 Å of InAs and 12 Å of amorphous HfO₂, with no vacuum. The cell is a periodic stack of 16 Å of InAs(001), at its own r²SCAN lattice in the plane, and 12 Å of amorphous HfO₂, of about 9.9 g/cm³. The channel's two faces have 35 In–O and 2 In–H bonds. The film has just enough oxygen to close every shell. The learned potentials NEP89 and PET-MAD melted the film and cooled it over about 160 ps, with restraints that kept the faces' chosen bonds, the layers and a small dipole, and kept it from crystallising. It was chosen from several such quenches for a clean gap and a weak field in the channel, in r²SCAN. r²SCAN made and undid 24 defects in it, to let it settle, and relaxed its atoms and its period. A real interface has many local structures, and this is only one model.", "method": "Plane-wave PAW DFT in our DFT code, with waves that fade out about a cutoff of 510 eV and end at 561, the one k-point (¼, ¼, ¼) and 0.01 eV of Gaussian smearing. The meta-GGA r²SCAN and the screened hybrid HSE06 each relaxed all the atoms, at a fixed lattice. The learned potential PET-MAD, which knows no charge, relaxed 48 starts near this site and proposed 18 forms. Rough neutral single points, and then the relaxed states' orbitals, suggested which charges could be stable with the Fermi level between about -1.6 and 2.5 eV on HSE06's scale below. No charge past ±4 was tried, nor past ±2 in a cell that differs from the clean one only by an O atom or an added H. r²SCAN relaxed the likeliest forms, and some that were built by rule, with the charge +2, +1 or 0. In each charge that it held, it also relaxed any new form among the lowest two that another learned potential found from those forms and 32 or more distortions. That search had two rounds, whose starts and forms are counted together, repeats included. The second had more and other distortions, and handed up to twice as many forms to r²SCAN. HSE06 relaxed the lowest of them and further starts, with the charge 0. Each charge's lowest state was then solved again, in every functional, with a free spin and a search for lower electronic states. A charge counts only if it stays at the defect. Its periodic images are removed by this study's own solution of Komsa and Pasquarello's model, with a Gaussian charge and a fitted dipole between layers of calculated permittivity, lined up at the far atoms. As a check, HSE06 relaxed each state again in a cell of twice the area, without that search. A layer's band edges are calculated apart, in the same functional on a k-mesh, and lined up by the potential at its inner atoms. They are the bulk material's, and lack a thin layer's confinement, though a monolayer's are those of the lone sheet. A crystal's have r²SCAN's shift from spin–orbit coupling, which nothing else has, and a glass's lie in the tails of its bands. No energy has vibrations or temperature.", "known_errors": "Against 10 measured levels of dangling bonds at Si and SiC under SiO₂, HSE06 was 0.58 eV off on average (28% of the gap). That failed our check, as it did no better between like cases than predicting no change. On Si its +1/0 levels were on average 0.31 eV too low (28%), and its 0/−1 levels 0.13 eV too high (12%). On SiC those of a C adatom over a second-layer C, which may not be the measured centre, were 2.01 eV too high (62%). Against 46 measured levels of main-group defects in bulk crystals, placed in the middle of such stacks' channels, HSE06 gave a value for 43, and was 0.13 eV off on average (7% of the gap). That missed our marks, but beat predicting no change between like cases. Against 24 measured levels of transition metals placed likewise, HSE06 was 0.18 eV off on average (13% of the gap). That passed our check. Against 9 measured levels in insulators, which are less surely assigned, HSE06 gave a value for 7, and was 0.54 eV off on average (8% of the insulator's calculated gap), mostly too low. That missed our marks, but beat predicting no change between like cases. Against 36 measured valence offsets at insulators, HSE06 was 0.73 eV off on average (36% of their size), mostly too low. That missed our marks, but beat predicting no change between like cases. HSE06's isotropic hyperfine couplings were a median of 22% from 9 measured ones. That missed our marks, but beat predicting no change between like cases. A 4×4 k-mesh moved r²SCAN's formation energies of seven defects by up to 0.03 eV (about 1%) in a stack on Si that is 12 Å wide, and a Si vacancy's by 0.18 eV (about 5%) in one of 11 Å. The search for forms had one round unless the method says two, and it can miss a lower one, above all in a glass. After one round, a harder search put some charge over 0.1 eV lower in r²SCAN in 18 of 70 random defects, by 0.55 eV on average (19% of those formation energies) and up to 1.3. After two, a third round did so in 8 of 50 others, by 0.47 eV on average (23% of those formation energies) and up to 1.0. A state with fewer than two unpaired electrons had our DFT code's light search for lower electronic states, and its standard one lowered none of 180 such states. In 139 defects, VASP's r²SCAN levels on the same structures differed by 0.02 eV on average (0.8% of the first layer's HSE06 gap).", "notes": ["In HSE06 these atoms have left their sites in the clean stack, by up to 2.4 Å: in charge 0, O107 and O164. The energies and levels of such a charge include that rearrangement.", "In HSE06's charge 0 the stack has rebonded well beyond the defect, and an atom over 5 Å away has moved by over 1 Å. Its energy and levels include that rearrangement.", "Other charges were tried only in r²SCAN, which gave none that HSE06 took up. This cell can't show a shallow level.", "The defect may have further levels in its own layer's wider gap, since a charge whose orbital lies in the bands of InAs can't be kept on it here."], "conventions": "Edges, levels and orbitals count from each functional's own valence edge of InAs, where that layer comes nearest to the defect. A formation energy has the Fermi level there, and exchanges atoms with grey As and tetragonal In. A solid element has its r²SCAN structure, with rVV10 for As, a dense k-mesh, and no spin unless it's Cr, Mn, Fe, Co or Ni. A hybrid's energy for a metal is a doubtful zero, as the program often warned there of an unstable state, and its search lowered Co and Ni by 0.1 to 0.3 eV an atom. Atoms keep their numbers in the clean stack. The near atoms' places count from the defect's centre, with z across the layers. Each is at its periodic image nearest that, so a bond may cross the cell's edge. An IAO charge is an atom's charge in our DFT code's intrinsic atomic orbitals.", "the_site_in_the_clean_stack_in_HSE06": {"atoms": [{"atom": "In3", "bonds_angstrom": ["O 2.138", "O 2.148", "O 2.243", "As 2.646", "As 2.886"], "iao_charge": 0.9}]}, "band_edges_eV": {"HSE06": {"InAs": {"valence": 0.0, "conduction": 0.25}, "amorphous HfO₂": {"valence": -2.17, "conduction": 3.39}}, "HISS": {"InAs": {"valence": 0.0, "conduction": 0.55}, "amorphous HfO₂": {"valence": -2.65, "conduction": 3.71}}, "TASK": {"InAs": {"valence": 0.0, "conduction": 0.57}, "amorphous HfO₂": {"valence": -1.73, "conduction": 3.58}}, "r²SCAN": {"InAs": {"valence": 0.0, "conduction": -0.02}, "amorphous HfO₂": {"valence": -1.66, "conduction": 2.79}}}, "lowest held charges as the Fermi level rises through the gap of InAs": {"HSE06": ["0"], "HISS": ["0"], "TASK": ["0"], "r²SCAN": ["0"]}, "charge_states": [{"charge": "0", "in_HSE06": {"net_spin_moment_mu_B": 0, "atoms": [{"atom": "As228", "bonds_angstrom": {"O145": 1.796, "O101": 1.81, "As11": 2.58}, "bond_angles_degrees": [91.2, 103.4, 103.8], "iao_charge": 1.01}, {"atom": "In4", "bonds_angstrom": {"H108": 1.751, "O104": 2.178, "As9": 2.632, "As12": 2.692}, "bond_angles_degrees": [92.3, 98.1, 113.2, 114.4, 117.5, 122.5], "iao_charge": 0.57, "iao_charge_in_the_clean_stack": 0.5}, {"atom": "O107", "bonds_angstrom": {"Hf139": 1.998, "Hf185": 2.118, "Hf177": 2.163}, "bond_angles_degrees": [94.7, 103.9, 110.4], "iao_charge": -0.74, "iao_charge_in_the_clean_stack": -0.77}, {"atom": "O132", "bonds_angstrom": {"Hf140": 2.016, "Hf115": 2.03, "Hf146": 2.18}, "bond_angles_degrees": [94.3, 102.3, 148.9], "iao_charge": -0.75, "iao_charge_in_the_clean_stack": -0.78}, {"atom": "Hf177", "bonds_angstrom": {"O211": 1.98, "O134": 1.984, "O189": 2.134, "O107": 2.163, "O174": 2.219, "O119": 2.303}, "iao_charge": 1.55, "iao_charge_in_the_clean_stack": 1.56}, {"atom": "O164", "bonds_angstrom": {"Hf167": 2.049, "Hf185": 2.153, "Hf139": 2.174}, "bond_angles_degrees": [102.7, 111.6, 137.1], "iao_charge": -0.78, "iao_charge_in_the_clean_stack": -0.78}], "new_bonds_angstrom": {"In4–O104": 2.18, "As11–As228": 2.58, "O101–As228": 1.81, "O107–Hf139": 2.0, "O107–Hf177": 2.16, "O121–Hf185": 2.34, "O145–As228": 1.8, "O164–Hf167": 2.05, "O171–Hf185": 2.2, "O174–Hf177": 2.22}, "broken_bonds_angstrom": {"In4–O107": 4.31, "O132–Hf177": 3.09, "O164–Hf177": 3.08}, "largest_move_of_a_host_atom_angstrom": {"within 5 Å": 2.38, "beyond": 1.59}, "included_correction_for_periodic_images_eV": 0.0, "near_atoms_angstrom": {"As228": [0.0, 0.0, 0.0], "O145": [0.86, 0.98, -1.24], "O101": [-1.49, 1.01, -0.19], "As11": [1.0, 0.82, 2.23], "O107": [0.84, -1.4, -2.37], "O134": [-2.23, -1.03, -1.67], "As16": [-1.72, -1.82, 2.03], "O103": [0.75, 3.21, 0.4], "Hf221": [-2.27, 0.98, -2.28], "Hf216": [0.83, 3.0, -1.61], "H108": [2.04, -2.81, -0.59], "In6": [-3.07, 1.99, 0.89], "In2": [2.67, 2.45, 1.08], "Hf177": [-1.14, -2.02, -3.0], "O174": [-0.89, 0.07, -3.71], "O208": [-1.1, 2.84, -2.37], "Hf139": [1.31, 0.07, -3.64], "O211": [-0.25, -3.5, -2.03], "Hf185": [1.77, -3.21, -2.96], "In4": [2.7, -3.92, 0.6], "As12": [4.22, -2.15, 1.95], "O164": [1.49, -1.87, -4.61], "O189": [-3.11, -2.2, -3.81], "As9": [1.0, -5.26, 2.1], "Hf146": [-0.26, -5.53, -2.18], "O119": [-0.96, -2.89, -5.12], "O132": [-2.05, -4.96, -3.27], "Hf167": [0.51, -1.89, -6.42], "Hf115": [-3.53, -5.49, -1.99], "O104": [3.78, -5.72, 0.04], "Hf140": [-1.19, -5.14, -5.09]}}, "change of HSE06's formation energy in a cell of twice the area, eV": -0.03, "higher_forms_without_the_electronic_search": {"r²SCAN": [{"eV_higher": 1.29, "net_spin_moment_mu_B": 0, "new_bonds_angstrom": {"In4–O104": 2.19, "As11–As228": 2.64, "O107–As228": 1.78, "O145–As228": 1.89}, "broken_bonds_angstrom": {"In4–O107": 3.28}}]}}], "to_add_to_HSE06's_formation_energies_eV": {"with In from InAs that is in equilibrium with the element As": -0.72, "with As from InAs that is in equilibrium with the element In": 0.72}, "charges_tried_and_not_held": {"r²SCAN": {"+2": "a hole lay in the stack's own filled states, wholly or in part", "+1": "a hole lay in the stack's own filled states, wholly or in part"}}, "agreement_of_the_functionals": {"formation_energies_of_one_sign": "1 of 1"}, "run_times": ["r²SCAN relaxation in our DFT code (227 atoms): 196 s on 16 vCPUs (AMD EPYC).", "search of the defect's forms with the learned potential PET-MAD, 2 runs (227 atoms): 331 to 366 s each on 16 vCPUs (AMD EPYC).", "r²SCAN single point with a search for lower states in our DFT code (227 atoms): 218 s on 32 vCPUs (AMD EPYC).", "r²SCAN rough single points on the proposed forms in our DFT code, 3 runs (227 atoms): 70 to 305 s each on 16 vCPUs (AMD EPYC).", "r²SCAN relaxation in our DFT code, 10 runs (227 atoms): 17 to 50 s each on one H100.", "relaxations with a learned potential, and not DFT (227 atoms): 13 s on one shared H100.", "r²SCAN single point with a search for lower states in our DFT code (227 atoms): 22 s on one H100.", "HSE06 relaxation in our DFT code (227 atoms): 31 s on one H200.", "HSE06 single point with a search for lower states in our DFT code (227 atoms): 84 s on one H200.", "HSE06 relaxation in our DFT code, 2 runs (227 to 454 atoms): 30 to 98 s each on one H100.", "HSE06 single point with a search for lower states in our DFT code (227 atoms): 89 s on one H100.", "HISS single point with a search for lower states in our DFT code (227 atoms): 106 s on one H100.", "HISS single point with a search for lower states in our DFT code (227 atoms): 124 s on one H200.", "TASK single point with a search for lower states in our DFT code (227 atoms): 22 s on one H100.", "TASK single point with a search for lower states in our DFT code (227 atoms): 225 s on 32 vCPUs (AMD EPYC).", "HSE06 relaxation in our DFT code (454 atoms): 1,822 s on 60 vCPUs (AMD EPYC)."]}